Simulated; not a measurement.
{"formula": "SnO2", "space_group": "I4_1/amd", "property": "elastic stiffness", "method": {"name": "r²SCAN, from the stresses under strains of about 1% with the atoms relaxed, at 0 K", "program": "dft", "known_error": "In our tests of r²SCAN on semiconductors and insulators without moments, the bulk modulus was typically 6% from the measured one (167 crystals), and the shear modulus 4%, mostly too high (57)."}, "notes": ["The constants are the independent ones, in Voigt's notation, with x along a and y in the plane of a and b.", "The first three moduli are a polycrystal's, as Hill's means of Reuss's and Voigt's bounds, and they give the sound speeds and the Debye temperature. The hydrostatic bulk modulus is a single crystal's, in the limit of zero pressure. The minimum conductivity is Cahill's estimate of what vibrations alone would carry in the same solid fully disordered, at high temperature, and isn't the crystal's.", "An elastically stable crystal can still have unstable vibrations.", "The values leave out spin–orbit coupling.", "The remaining notes are on the crystal's structure and ground state.", "The gap of an oxide of Zn, Cd, In or tetravalent Sn in r²SCAN is often half the real one."], "values": {"bulk_modulus_GPa": 166, "shear_modulus_GPa": 55.2, "young_modulus_GPa": 149, "poisson_ratio": 0.35, "elastically_stable": true, "elastic_constants_GPa": {"C11": 322, "C12": 79.3, "C13": 122, "C33": 214, "C44": 40.3, "C66": 42.1}, "density_g_per_cm3": 6.13, "hydrostatic_bulk_modulus_GPa": 164, "bulk_modulus_bounds_GPa": [164, 167], "shear_modulus_bounds_GPa": [50.2, 60.2], "universal_anisotropy_index": 1.0, "bulk_over_shear_modulus": 3.0, "young_moduli_along_x_y_z_GPa": [252, 252, 140], "linear_compressibilities_along_x_y_z_per_TPa": [1.64, 1.64, 2.8], "longitudinal_sound_speed_km_per_s": 6.24, "transverse_sound_speed_km_per_s": 3.0, "mean_sound_speed_km_per_s": 3.37, "debye_temperature_K": 421, "minimum_lattice_thermal_conductivity_W_per_m_K": 1.2}, "measured": ["Measured on SnO2 (rutile, P42/mnm): Debye temperature 563 K.", "Measured on SnO2 (P42/mnm): Debye temperature 555 K (single crystal, from elastic constants, from ultrasonic elastic constants).", "Measured on SnO2 (P42/mnm): Poisson's ratio 0.29 (single crystal, Voigt-Reuss-Hill average of ultrasonic elastic constants).", "Measured on SnO2 (P42/mnm): Poisson's ratio 0.291 (polycrystal, 293 K).", "Measured on SnO2 (P42/mnm): Poisson's ratio 0.29 (298 K).", "Measured on SnO2 (P42/mnm): Young's modulus 263 GPa (298 K).", "Measured on SnO2 (P42/mnm): Young's modulus 230 GPa (typical, dense ceramic).", "Measured on SnO2 (P42/mnm): bulk modulus 212.3 GPa (single crystal, 298 K, ultrasonic pulse superposition).", "Measured on SnO2 (P42/mnm): bulk modulus 212.3 GPa (adiabatic).", "Measured on SnO2 (P42/mnm): density 7 g/cm³ (288 to 298 K).", "Measured on SnO2 (cassiterite, P42/mnm): density 6.992 g/cm³ (X-ray density).", "Measured on SnO2 (P42/mnm): density 6.95 g/cm³ (298 K).", "Measured on SnO2 (P42/mnm): longitudinal speed of sound 7.046 km/s (single crystal, Voigt-Reuss-Hill average of ultrasonic elastic constants).", "Measured on SnO2 (cassiterite, P42/mnm): longitudinal speed of sound 6.95 km/s (mean value for mineral).", "Measured on SnO2 (rutile, P42/mnm): longitudinal speed of sound 6.91 km/s (polycrystal).", "Measured on SnO2 (P42/mnm): mean speed of sound 4.252 km/s (single crystal, Voigt-Reuss-Hill average of ultrasonic elastic constants).", "Measured on SnO2 (P42/mnm): mean speed of sound 4.184 km/s (polycrystal, ultrasonic).", "Measured on SnO2 (rutile, P42/mnm): shear modulus 101.8 GPa.", "Measured on SnO2 (P42/mnm): shear modulus 98 GPa (polycrystal, 293 K).", "Measured on SnO2 (P42/mnm): shear modulus 101.7 GPa.", "Measured on SnO2 (P42/mnm): transverse speed of sound 3.809 km/s (single crystal, Voigt-Reuss-Hill average of ultrasonic elastic constants).", "Measured on SnO2 (rutile, P42/mnm): transverse speed of sound 3.75 km/s (polycrystal).", "Measured on SnO2 (rutile, P42/mnm): transverse speed of sound 3.84 km/s."], "structure": {"origin_choice": 2, "cell": {"a": 3.999, "c": 10.202}, "sites": [["Sn", "4a", 0, 0.75, 0.125], ["O", "8e", 0, 0.25, 0.0787]], "relaxed_in": "r²SCAN", "starting_structure": "a calculated one from the Alexandria database"}, "ground_state": {"method": "r²SCAN", "program": "dft", "energy_above_hull_meV_per_atom": 86, "magnetic_order": "none"}, "notes_on_the_results": {"notes": ["The remaining notes are on the crystal's structure and ground state.", "The crystal lies 86 meV per atom above another structure of this formula, one from the Materials Project in space group P4_2/mnm."]}, "run_times": {"this_property": ["r²SCAN relaxation in a fixed cell for the elastic constants, 5 runs (6 atoms, 200 k-points): from 5 s (1 step) to 20 s (5 steps) on 4 vCPUs, summing to 73 s."]}}